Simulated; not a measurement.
{"material": "amorphous SiO₂/largely crystalline HfO₂ with an oxide layer of 50% Cs and 50% Hg", "family": "dipole layers between amorphous silica and largely crystalline hafnia", "design": {"dopant": "Hg", "codopant": "Cs", "share": 50}, "added_cations_1e14_per_cm2": {"Cs": 3.63, "Hg": 3.63}, "method": "Learned potentials made this structure. NEP89 quenched the two films, and PET-MAD relaxed them, and then, with every mass set to 25 u, melted the middle of the stack at 5000 K, held it at 3200 K for 4.5 ps, cooled it to 1400 K in 9 ps and then to 100 K, and relaxed it. r²SCAN at 500 eV (PAW, Γ point, dipole correction) then relaxed it for up to 12 steps, towards 0.12 eV/Å. Atoms tagged 0 stayed where the potentials put them, and those tagged 2 moved as one body. The undoped stacks' and crystalline oxides' values were calculated beforehand in the DFT code, with the same PAW files. A threshold shift is the vacuum step of a blank, which is the same stack with a layer of HfO₂, less this stack's.", "check_against_measurements": "This method missed its check: for six elements, differences between mean shifts were 0.32 V off, where 0.25 was allowed and predicting no change gives 0.44. That supports a large change's direction, and not its size. The other quantities are unchecked. No measured shift was compared for Cs. No measured shift was compared for Hg.", "limits": "There is no silicon channel, gate metal or fixed charge, and the layer was put at the interface by hand. The potentials have no explicit long-range electrostatics. PET-MAD's energies favour large dipoles more than r²SCAN's do, so it probably exaggerates differences between layers. The slab's free faces can set its gap. The melt's height is fixed by an assumed volume for each oxide, which the added thickness mostly repeats.", "note": "This is one small glass. Its step scatters from glass to glass by 0.6 to 1.2 V, depending on the layer, so only the mean of many is a prediction. A state's shares are as the DFT code divides it among the atoms, and another division would give other shares.", "zero_of_the_shifts": "The blank only adds HfO₂ to HfO₂, which should shift nothing, yet its vacuum step lies 0.26 ± 0.05 V from that of the stack with no layer, for an unknown cause. So the zero of these shifts is unsure by about that much, and those from the blank were mostly more negative than the measured ones.", "threshold_shift_of_all_cells_V": {"mean": -1.656, "standard_error": 0.107, "cells": 99, "mean_from_the_stack_with_no_layer": -1.392}, "r2SCAN": {"vacuum_step_hafnia_less_silica_eV": -0.675, "slab_gap_eV": 2.374, "highest_filled_state_shares": {"O": 0.92, "Si": 0.0, "Hf": 0.07, "Hg": 0.0, "Cs": 0.01}, "lowest_empty_state_shares": {"O": 0.48, "Si": 0.02, "Hf": 0.05, "Hg": 0.43, "Cs": 0.03}, "threshold_shift_V": -0.933, "largest_force_left_eV_per_angstrom": 0.069, "dopants": {"Cs": {"effective_coordination_number": 6.09, "oxygen_bond_angstrom": 3.196, "share_of_its_oxygens_on_Si": 0.67, "share_of_its_oxygens_on_Hf": 0.42}, "Hg": {"effective_coordination_number": 2.53, "oxygen_bond_angstrom": 2.078, "share_of_its_oxygens_on_Si": 0.4, "share_of_its_oxygens_on_Hf": 0.6}}, "Si_O_Si_bridges": 45, "oxygens_on_one_Si": 7, "O_O_bonds": 0}, "structure_from_the_learned_potentials": {"cell_angstrom": [10.5, 10.5, 30.0], "elements": "O O O Si O Si O Si O O O Si Si O Si O Si O O Si O O O Si Si O O O Si Si O Si O Si O Si O Si O Si O O Si O Si O O O O Si O O O O O O O O O O Si O Si O Si O O O O O Si O Hf Hf O Hf O O O O O O Hf O Hf Hf O Hf O Hf O O O O O Hf Hf Hf O O Hf O Hf O O O O Hf Hf O O O Hf O O O Hf O O Hf O O O Hf O O O O O O Hf O Hf O O O Hf O O Hf O O Hf O Hg Cs Hg O Hg O Cs Hg Cs O O Cs O O", "tags": "11101001101000111110100100000011100101010110010010110101001111001000111022211212212212111122111211121212112121212212112221222121211121221212122111111111111111", "positions_angstrom": [[2.684, 5.974, 10.266], [4.529, 0.503, 10.033], [5.559, 8.665, 10.231], [3.048, 6.274, 8.694], [4.33, 6.828, 12.319], [3.704, 4.766, 6.229], [3.866, 1.414, 7.74], [4.18, 9.532, 10.6], [0.895, 0.14, 12.97], [5.513, 8.206, 5.614], [6.639, 5.432, 12.52], [8.765, 9.824, 6.547], [5.03, 0.634, 8.556], [2.208, 0.648, 5.791], [4.94, 0.716, 12.71], [6.529, 7.966, 13.3], [5.635, 7.255, 9.29], [7.659, 5.862, 15.988], [8.355, 1.512, 10.105], [8.962, 6.721, 6.738], [1.727, 6.77, 12.65], [8.94, 5.704, 8.018], [10.147, 10.12, 5.703], [2.981, 6.05, 11.883], [7.987, 1.631, 8.534], [7.657, 6.452, 5.768], [0.04, 3.918, 9.175], [5.44, 9.821, 7.665], [5.764, 9.775, 6.058], [8.961, 4.293, 8.815], [4.13, 9.847, 12.194], [6.02, 5.907, 16.145], [1.324, 1.468, 9.036], [3.611, 1.467, 6.139], [2.461, 5.691, 5.626], [5.728, 6.61, 13.207], [8.666, 0.412, 7.737], [7.692, 1.653, 11.605], [1.766, 6.825, 7.873], [1.346, 10.362, 9.318], [6.324, 6.992, 7.812], [8.019, 4.494, 10.104], [3.779, 3.358, 11.418], [6.371, 1.542, 8.607], [6.106, 6.777, 6.206], [8.957, 0.913, 12.407], [8.414, 3.063, 7.885], [5.112, 5.533, 5.803], [2.595, 9.488, 10.021], [1.471, 6.856, 6.264], [6.146, 6.075, 10.2], [0.158, 10.22, 10.48], [4.819, 0.511, 5.463], [5.18, 3.83, 10.764], [8.879, 8.308, 7.143], [3.159, 4.513, 12.417], [3.632, 4.993, 7.85], [3.628, 3.132, 5.817], [5.11, 0.6, 14.311], [0.405, 2.274, 11.331], [10.47, 0.771, 11.785], [5.259, 6.036, 14.692], [1.202, 9.896, 6.209], [1.726, 8.403, 5.73], [6.654, 4.573, 11.102], [1.096, 9.805, 7.814], [4.09, 7.516, 8.893], [7.354, 10.024, 5.73], [7.316, 3.148, 11.986], [2.595, 3.236, 10.287], [1.067, 2.813, 9.928], [10.402, 6.494, 5.996], [4.162, 9.459, 24.103], [9.419, 9.454, 24.116], [5.309, 0.706, 24.537], [3.062, 9.327, 20.356], [1.697, 4.281, 20.854], [0.383, 2.454, 22.719], [4.226, 7.681, 20.634], [5.634, 5.958, 22.718], [5.305, 4.209, 24.533], [1.724, 7.77, 20.883], [4.158, 5.956, 24.103], [8.165, 2.454, 22.532], [5.53, 4.25, 18.981], [1.5, 0.706, 23.001], [6.909, 4.22, 20.837], [0.72, 0.742, 18.817], [1.596, 2.636, 18.852], [8.305, 5.885, 20.392], [0.386, 9.456, 22.72], [8.16, 5.958, 22.532], [2.134, 0.734, 20.67], [9.419, 4.188, 20.298], [6.919, 2.611, 18.721], [1.495, 7.705, 22.997], [5.645, 7.623, 19.098], [8.291, 7.286, 17.253], [6.886, 7.7, 20.883], [2.869, 0.711, 24.476], [2.943, 2.72, 20.352], [0.062, 7.7, 24.531], [3.047, 5.989, 20.389], [5.305, 7.706, 24.534], [0.642, 0.794, 16.841], [4.35, 6.025, 18.804], [8.123, 0.706, 24.494], [8.254, 9.284, 20.422], [4.16, 2.456, 24.105], [7.323, 0.634, 20.842], [2.908, 5.952, 22.514], [7.507, 8.674, 18.614], [1.496, 4.204, 22.998], [2.914, 9.467, 22.516], [5.87, 7.351, 16.967], [5.64, 9.459, 22.724], [8.168, 2.53, 20.333], [4.27, 2.581, 18.849], [2.865, 4.207, 24.472], [9.417, 2.452, 24.115], [0.38, 5.953, 22.715], [1.866, 9.302, 18.773], [8.12, 7.707, 24.489], [6.75, 4.207, 23.014], [0.062, 4.203, 24.533], [10.206, 7.988, 17.252], [2.912, 2.454, 22.515], [9.608, 1.804, 19.236], [2.866, 7.708, 24.466], [9.462, 7.594, 20.699], [0.353, 7.798, 19.173], [0.362, 4.281, 16.914], [9.414, 5.952, 24.114], [6.958, 5.958, 18.881], [8.119, 4.205, 24.488], [8.169, 9.464, 22.533], [0.396, 4.391, 18.769], [0.066, 0.703, 24.536], [9.471, 6.138, 18.664], [6.754, 0.707, 23.018], [4.229, 4.317, 20.633], [5.639, 2.456, 22.725], [6.75, 7.707, 23.015], [5.473, 4.587, 16.91], [9.676, 10.116, 16.195], [2.312, 6.492, 16.042], [6.507, 9.646, 14.845], [6.409, 0.707, 11.966], [5.811, 0.819, 18.726], [4.029, 2.031, 12.344], [8.777, 3.289, 15.202], [1.453, 8.738, 12.756], [8.467, 7.979, 11.252], [8.202, 8.809, 15.723], [4.766, 9.593, 19.127], [2.954, 2.538, 15.847], [9.986, 9.752, 19.559], [1.588, 6.077, 18.921]]}, "structure_after_r2SCAN": {"cell_angstrom": [10.5, 10.5, 30.0], "elements": "O O O Si O Si O Si O O O Si Si O Si O Si O O Si O O O Si Si O O O Si Si O Si O Si O Si O Si O Si O O Si O Si O O O O Si O O O O O O O O O O Si O Si O Si O O O O O Si O Hf Hf O Hf O O O O O O Hf O Hf Hf O Hf O Hf O O O O O Hf Hf Hf O O Hf O Hf O O O O Hf Hf O O O Hf O O O Hf O O Hf O O O Hf O O O O O O Hf O Hf O O O Hf O O Hf O O Hf O Hg Cs Hg O Hg O Cs Hg Cs O O Cs O O", "tags": "11101001101000111110100100000011100101010110010010110101001111001000111022211212212212111122111211121212112121212212112221222121211121221212122111111111111111", "positions_angstrom": [[2.63, 5.958, 10.232], [4.504, 0.511, 10.022], [5.569, 8.689, 10.199], [3.048, 6.274, 8.694], [4.33, 6.914, 12.125], [3.704, 4.766, 6.229], [3.866, 1.414, 7.74], [4.182, 9.533, 10.593], [0.89, 0.17, 12.956], [5.513, 8.206, 5.614], [6.643, 5.487, 12.451], [8.765, 9.824, 6.547], [5.03, 0.634, 8.556], [2.208, 0.648, 5.791], [4.934, 0.742, 12.676], [6.565, 8.094, 13.029], [5.64, 7.276, 9.286], [7.771, 6.104, 15.616], [8.364, 1.532, 10.098], [8.962, 6.721, 6.738], [1.742, 6.805, 12.598], [8.94, 5.704, 8.018], [10.147, 10.12, 5.703], [2.98, 6.08, 11.827], [7.987, 1.631, 8.534], [7.657, 6.452, 5.768], [0.04, 3.918, 9.175], [5.44, 9.821, 7.665], [5.764, 9.775, 6.058], [8.961, 4.293, 8.815], [4.121, 9.871, 12.18], [6.145, 6.143, 15.855], [1.334, 1.471, 9.037], [3.611, 1.467, 6.139], [2.461, 5.691, 5.626], [5.746, 6.75, 13.004], [8.666, 0.412, 7.737], [7.689, 1.673, 11.593], [1.766, 6.825, 7.873], [1.343, 10.364, 9.322], [6.324, 6.992, 7.812], [8.035, 4.513, 10.102], [3.786, 3.384, 11.395], [6.371, 1.542, 8.607], [6.106, 6.777, 6.206], [8.946, 0.942, 12.404], [8.414, 3.063, 7.885], [5.112, 5.533, 5.803], [2.589, 9.479, 10.02], [1.471, 6.856, 6.264], [6.149, 6.067, 10.151], [0.148, 10.236, 10.476], [4.819, 0.511, 5.463], [5.182, 3.837, 10.726], [8.879, 8.308, 7.143], [3.198, 4.561, 12.391], [3.632, 4.993, 7.85], [3.628, 3.132, 5.817], [5.128, 0.629, 14.269], [0.402, 2.284, 11.321], [10.454, 0.787, 11.779], [5.246, 6.252, 14.488], [1.202, 9.896, 6.209], [1.726, 8.403, 5.73], [6.653, 4.58, 11.075], [1.096, 9.805, 7.814], [4.09, 7.516, 8.893], [7.354, 10.024, 5.73], [7.31, 3.173, 11.963], [2.591, 3.253, 10.282], [1.068, 2.818, 9.924], [10.402, 6.494, 5.996], [4.342, 9.742, 23.713], [9.599, 9.738, 23.725], [5.489, 0.99, 24.147], [3.247, 9.609, 19.965], [1.866, 4.547, 20.467], [0.563, 2.738, 22.328], [4.398, 7.965, 20.255], [5.815, 6.241, 22.328], [5.485, 4.492, 24.142], [1.902, 8.059, 20.483], [4.338, 6.239, 23.712], [8.345, 2.738, 22.142], [5.724, 4.512, 18.672], [1.68, 0.99, 22.61], [7.076, 4.491, 20.44], [0.919, 1.014, 18.43], [1.834, 2.903, 18.44], [8.483, 6.186, 20.02], [0.566, 9.739, 22.33], [8.34, 6.241, 22.141], [2.301, 1.005, 20.287], [9.579, 4.484, 19.956], [7.159, 2.895, 18.307], [1.675, 7.988, 22.606], [5.817, 7.906, 18.734], [8.467, 7.5, 16.89], [7.066, 7.986, 20.492], [3.049, 0.994, 24.086], [3.127, 2.985, 19.981], [0.242, 7.984, 24.14], [3.213, 6.269, 20.002], [5.485, 7.99, 24.144], [0.785, 1.052, 16.466], [4.542, 6.29, 18.45], [8.303, 0.99, 24.104], [8.439, 9.568, 20.024], [4.34, 2.739, 23.715], [7.504, 0.916, 20.442], [3.088, 6.236, 22.124], [7.703, 8.932, 18.218], [1.676, 4.488, 22.608], [3.094, 9.75, 22.125], [6.028, 7.617, 16.616], [5.82, 9.742, 22.333], [8.359, 2.808, 19.955], [4.523, 2.802, 18.566], [3.045, 4.491, 24.081], [9.597, 2.735, 23.725], [0.56, 6.236, 22.325], [2.055, 9.582, 18.378], [8.3, 7.99, 24.098], [6.93, 4.49, 22.624], [0.242, 4.486, 24.143], [10.397, 8.216, 16.854], [3.092, 2.737, 22.124], [9.852, 2.131, 18.906], [3.046, 7.992, 24.076], [9.646, 7.895, 20.318], [0.534, 8.073, 18.785], [0.421, 4.5, 16.596], [9.594, 6.236, 23.724], [7.148, 6.243, 18.5], [8.299, 4.489, 24.098], [8.349, 9.747, 22.142], [0.556, 4.62, 18.442], [0.246, 0.987, 24.145], [9.655, 6.418, 18.313], [6.934, 0.991, 22.628], [4.389, 4.601, 20.275], [5.819, 2.74, 22.334], [6.93, 7.991, 22.625], [5.664, 4.802, 16.614], [9.892, 10.309, 15.785], [2.4, 6.703, 15.722], [6.622, 9.752, 14.686], [6.389, 0.749, 11.914], [6.048, 1.078, 18.285], [4.015, 2.057, 12.321], [8.627, 3.331, 15.276], [1.474, 8.778, 12.712], [8.706, 7.709, 11.255], [8.422, 8.975, 15.319], [4.958, 9.874, 18.733], [3.105, 2.797, 15.533], [10.153, 10.039, 19.129], [1.753, 6.328, 18.543]]}, "run_times": ["melt and quench of 2 cells with the learned potential PET-MAD, 64 runs (158 atoms): 2,548 to 8,130 s each on 4 vCPUs (AMD EPYC, Intel Xeon).", "r²SCAN relaxation, 119 runs (158 atoms): 164 to 1,508 s each on 16 vCPUs (AMD EPYC, Intel Xeon).", "HSE06 single point, 3 runs (158 atoms): 474 to 675 s each on 16 vCPUs (AMD EPYC)."]}